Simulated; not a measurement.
{"fragment": "Al", "formula": "Al", "covered_by": "Al*, 10 in the cell, or 5.6 a nm²", "face": "Rh(211)", "about": "Part of a network of reactions for the thermal atomic layer deposition of Rh on itself. The slab was cut from the crystal at rev-vdW-DF2's lattice (a = 3.811 Å), and is 8.4 Å thick, with its lowest 50% of atoms held. It has (111) terraces three atoms wide, between (100) steps. In rev-vdW-DF2's tests of this slab with Cl, CO and an adatom, a finer k-mesh than the energies' moved an energy of adsorption by up to 0.02 eV (1.3%), a wider cell (where the site was the same) by 0.006 eV (0.4%), and more held layers by 0.03 eV (1.7%), where the percentages are of those energies' mean size. The clean slab has no moment in rev-vdW-DF2, but r²SCAN+rVV10 has a magnetic state that is 2 meV an atom lower, which isn't used.", "method": "Plane-wave PAW DFT in our DFT code. rev-vdW-DF2 made the structures and vibrations, from starts that learned potentials proposed, and r²SCAN+rVV10, optB88-vdW and RPBE are single points on those structures. optB88-vdW is close kin to rev-vdW-DF2, so their agreement shows little. RPBE has no dispersion, so it binds large fragments too weakly, to the slab and to each other. A star marks what is adsorbed. Energies are electronic, with no zero-point energy unless they say so. PET-MAD ran with D3 dispersion. The slab is Rh120, with its lowest 60 atoms held, in a cell of 1.78 nm² by 22.5 Å, with a dipole correction. Its k-mesh is 2×2 shifted for structures and 2×2 shifted for energies, which are extrapolated from a Gaussian smearing of 0.2 eV. Each energy had a search for lower electronic states. rev-vdW-DF2's also tested for a magnet, and the other methods have spin only where it found one. In a bond or a structure the slab's atoms are marked (s) and the layer's (l), and z is from the slab's highest atom under the layer alone. Atoms count as bonded within 1.22 times the sum of their covalent radii plus 0.1 Å, and hollows of different stacking aren't told apart. Wavenumbers are with the slab held still, so by the reduced mass the stretch of a bond to one of its atoms is too low, by up to about half where that atom is much the lighter. The layer is held still too, so the stretch of a heavy atom's bond to one of its light atoms can be several times too low. The layer serves as the surface. Its atoms stay near their places in the lowest arrangement found in which all touch the slab, and none of the slab's moves by over about 1.8 Å. Each energy is taken against that layer alone. Whatever the equation names is added to the whole layer. Whether such a layer would form, or last at a process's temperature, isn't tested here.", "the_layer_alone_in_rev-vdW-DF2": {"copies_by_their_bonds": {"Al to 5 Rh": 10}, "contacts_of_bonding_length_between_copies": {"Al–Al": 10}}, "known_errors": ["Against 9 binding energies of H, O and small molecules on Ru, Rh and Ir, derived from measurements, the mean absolute error was 0.33 eV (29% of the mean size) in rev-vdW-DF2, 0.49 (43%) in r²SCAN+rVV10, 0.33 (29%) in optB88-vdW and 0.29 (25%) in RPBE. In rev-vdW-DF2, all of them were too strong. RPBE's error is mostly that of NH₃ and two alkanes, which it binds too weakly or not at all. In rev-vdW-DF2, 7 differences between them of over 0.2 eV (0.61 on average) were 25% off, and 100% had the right sign. So rev-vdW-DF2 missed our pass mark (0.2 eV and 25%, with differences under 50% off and 85% right in sign). Trends between faces are barely tested. No measured case had a halogen, a precursor or a large ligand, or was on Mo or a compound.", "That check is of clean faces. Among spectators only two values were checked, water's binding among O on Ru and CO's barrier to burning among O on Rh (with 0.44 of a layer, against the measured 0.5), and the mean absolute error was 0.18 eV (20% of the mean size) in rev-vdW-DF2, 0.33 (37%) in r²SCAN+rVV10, 0.18 (21%) in optB88-vdW and 0.27 (30%) in RPBE. These are too few for a pass.", "A lower arrangement may exist. A fragment that is no step's reactant has seldom had such a start.", "Of 161 random states and tops on covered faces, a search twice as long from another seed found one lower by over 0.1 eV for 29 (18%), by 1.12 eV at most, and only a higher one for 25. It found one for 1 of the 2 that had none.", "In 14 random cases with no spin in the narrower cells, VASP's r²SCAN+rVV10 gave the saddles' heights over their two ends within 0.008 eV of this program's on average (1.0% of their mean size), and 0.04 eV at worst."], "search": "The learned potential PET-MAD relaxed 32 starts. Another learned potential relaxed the lowest again, with more starts. DFT relaxed 3 of the proposed structures.", "reaction": "Al(solid) → Al*", "its_energy_eV": {"covered": {"rev-vdW-DF2": -1.4, "r²SCAN+rVV10": -1.46, "optB88-vdW": -1.42, "RPBE": -1.17, "range": "0.29 eV, 21% of their mean size (0.06 eV without RPBE)", "signs": "agree"}, "clean": {"rev-vdW-DF2": -2.13, "r²SCAN+rVV10": -2.21, "optB88-vdW": -2.16, "RPBE": -1.81}}, "rise_from_the_clean_face_eV": {"rev-vdW-DF2": 0.74, "r²SCAN+rVV10": 0.76, "optB88-vdW": 0.73, "RPBE": 0.63, "range": "0.13 eV, 18% of their mean size (0.03 eV without RPBE)", "signs": "agree"}, "in_rev-vdW-DF2": {"bonded": "Al to 2 Al and 3 Rh", "bonded_on_the_clean_face": "Al to 5 Rh", "bonds_to_the_slab_Å": {"Al1–Rh(s)": [2.46, 2.46, 2.47], "Al1–Al(l)": [2.89, 2.9]}, "bader_charge_e": 1.04, "work_function_eV": {"the_layer_alone": 4.77, "with_it": 4.68}, "wavenumbers_cm-1": "166 194 292", "structure_Å": "Al1 0.00 0.00 1.36; Rh(s) 0.12 -1.38 -0.67; Rh(s) -0.43 1.31 -0.68; Rh(s) 2.07 0.42 0.06; Al(l) -2.67 0.83 0.61; Al(l) -2.13 -1.81 0.61"}, "notes": ["Some of the clean face's values are from a cell of another width."], "run_times": ["a search for a fragment's layers with the learned potential PET-MAD (160 atoms): 5,094 s on 16 vCPUs (Intel Xeon).", "anneals by molecular dynamics, and relaxations with a learned potential, and not DFT (130 atoms): 38 s on one shared H100.", "relaxations with a learned potential, and not DFT, 2 runs (130 to 131 atoms): 1 to 7 s each on one shared H100.", "rev-vdW-DF2 relaxation of a slab in our DFT code, 6 runs (130 to 131 atoms): 152 to 296 s each on 16 vCPUs (AMD EPYC, Intel Xeon).", "rev-vdW-DF2 single point on a slab in our DFT code, with a search for lower electronic states, 4 runs (130 to 131 atoms): 103 to 983 s each on 16 vCPUs (AMD EPYC, Intel Xeon).", "a search for a fragment's poses with the learned potential PET-MAD (131 atoms): 130 s on 16 vCPUs (AMD EPYC).", "r²SCAN+rVV10 single point on a slab in our DFT code, with a search for lower electronic states, 2 runs (130 to 131 atoms): 233 to 516 s each on 16 vCPUs (AMD EPYC, Intel Xeon).", "optB88-vdW single point on a slab in our DFT code, with a search for lower electronic states, 2 runs (130 to 131 atoms): 75 to 151 s each on 16 vCPUs (AMD EPYC, Intel Xeon).", "RPBE single point on a slab in our DFT code, with a search for lower electronic states, 2 runs (130 to 131 atoms): 49 to 53 s each on 16 vCPUs (AMD EPYC).", "rev-vdW-DF2 force constants of an adsorbate by finite differences in our DFT code (131 atoms): 229 s on 16 vCPUs (AMD EPYC)."]}